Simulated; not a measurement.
{"formula": "LiSb3O8", "space_group": "P2_1/c", "property": "large polarons", "method": {"name": "r²SCAN, by Fröhlich's model and Feynman's solution of it, from the band masses, the Born charges and the vibrations at Γ", "program": "dft", "known_error": "In our tests on six simple semiconductors and halides, the electrons' coupling lay within 20% of the value that follows from measurements in five (listed by Devreese, arXiv:cond-mat/0004497) and was half of it in CuCl (whose measured phonon we took from memory), and holes, edges of d or f bands and compounds of Pb, Bi or Po weren't tested."}, "notes": ["Spin–orbit coupling is left out. Where an edge is made of the levels of Sb, other than s levels, it can change that carrier's mass severalfold, and the other values change with the mass.", "Masses are in electron masses, at the polar phonons' energy from each band edge, and α is the Fröhlich coupling. The model leaves out short-range forces, which can trap a carrier whatever its α.", "The remaining notes are on the crystal's structure and ground state.", "The gap in r²SCAN is typically 20 to 30% too narrow, by our tests."], "caution": "Some of these results are doubtful; see the notes after them.", "values": {"electron_frohlich_coupling": 1.34, "electron_polaron_binding_meV": 99, "electron_polaron_mass_m_e": 0.44, "hole_frohlich_coupling": 2.92, "hole_polaron_binding_meV": 221, "hole_polaron_mass_m_e": 3.1, "mean_longitudinal_polar_phonon_meV": 73}, "structure": {"cell": {"a": 5.624, "b": 4.721, "c": 10.3, "beta": 96.45}, "sites": [["Li", "2a", 0, 0, 0], ["Sb", "2d", 0.5, 0, 0.5], ["Sb", "4e", 0.2367, 0.0211, 0.7513], ["O", "4e", 0.0139, 0.1903, 0.1764], ["O", "4e", 0.2352, 0.6687, 0.0815], ["O", "4e", 0.2825, 0.2063, 0.9205], ["O", "4e", 0.4785, 0.7176, 0.8259]], "relaxed_in": "r²SCAN", "starting_structure": "a measured one from the Crystallography Open Database"}, "ground_state": {"method": "r²SCAN", "program": "dft", "energy_above_hull_meV_per_atom": 0, "magnetic_order": "none"}, "notes_on_the_results": {"notes": ["ε∞ is 3.97 and ε₀ is 11.3, and 1/ε∞ − 1/ε₀, as a mean over directions, is 0.163. The longitudinal polar modes that screen most lie between 43 and 104 meV.", "Electrons, at Γ: the conductivity mass is 0.35, and α uses ⟨√m⟩² = 0.35. Summed over the polar modes, α is 1.34, and with a mean phonon of 73 meV the length √(ħ/2mω) is 12.3 Å. The polaron is bound by 99.2 meV, and its mass is 0.44.", "Holes, at Γ: the conductivity mass is 1.7, and α uses ⟨√m⟩² = 1.7. Summed over the polar modes, α is 2.92, and with a mean phonon of 73 meV the length √(ħ/2mω) is 5.6 Å. The polaron is bound by 221 meV, and its mass is 3.1. So heavy a carrier, with so short a length, may really be a small polaron, which this model doesn't describe."]}, "run_times": {"this_property": ["r²SCAN DFPT Γ-point phonons, permittivity and Born charges with their ground state (24 atoms, 60 k-points, further k-points of its own for the field's response): 65 s on 16 vCPUs (AMD EPYC).", "r²SCAN single point with band energies (24 atoms, 36 k-points, bands at 105 k-points): 10 s on 16 vCPUs (AMD EPYC).", "Together these used 20 vCPU-minutes."]}}